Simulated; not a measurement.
{"property": "adsorption energy beyond DFT", "adsorbate": "MoF6", "adsorbate_name": "molybdenum hexafluoride", "adsorbate_formula": "F6Mo", "surface": "bare monoclinic HfO₂(001)", "series": ["Adsorption of compounds of Mo on bare monoclinic HfO₂(001), changing the ligands", "Adsorption of the compounds MF6 on bare monoclinic HfO₂(001), changing the central atom M", "Adsorption of MoF6 on monoclinic HfO₂(001), changing how the surface is ended"], "definition": "The energy of the slab with one adsorbate, less those of the relaxed clean slab and the free adsorbate, so that a negative one means binding. It has no zero-point, thermal or spin–orbit term.", "slab": "The slab was cut from the bulk crystal, with 4 trilayers, of which the lowest is held. Its back is bare and relaxed. Its cell has 64 O and 32 Hf, and one adsorbate on one side, which is 0.95 per nm².", "structures": "A value beyond DFT is from single points on r²SCAN+rVV10's lattice and structures, and not at its own minimum. The structure with the adsorbate is the lowest found in which it stays whole, from poses that learned potentials proposed. Its Mo is bonded to 1 O of the surface; 2 of its F are each bonded to 1 Hf of the surface; 1 of its F is bonded to 2 Hf of the surface. Within the slab 1 Hf–O bond opened and 1 Hf–O bond formed.", "methods": {"RPA": "Exact exchange and the RPA's correlation on PBEsol's orbitals, with PAW, cutoffs of 570 eV for the orbitals and 200 eV for the response, and the DFT code's own corrections for that cutoff and for the mesh. It takes the whole slab, without spin, in a cell 24 Å high, with the Γ point, and the free adsorbate in a box. rSE adds renormalised single excitations.", "the functionals": "Plane-wave PAW DFT, with a dipole correction and Gaussian smearing of 0.01 eV, extrapolated to none. r²SCAN+rVV10 relaxed the slabs at a cutoff of 570 eV with the Γ point. rev-vdW-DF2, RPBE-D3, HSE06-D3 and ωB97M-V are self-consistent single points on those structures, at 510 eV (570 for ωB97M-V). D3 is the dftd3 library's, with zero damping for RPBE and Becke–Johnson damping for HSE06. The free adsorbate is in a box, at Γ. The DFT code's cutoffs are the middle of a smooth edge, and its single points have its search for lower electronic states. The slab's runs have no spin, and that with the adsorbate was tested for a magnetic state."}, "known_errors": {"beyond DFT": "This sort of face and adsorbate is unchecked against measurements. Against 13 measured energies of small molecules on bare TiO₂, RPA+rSE erred by 0.23 eV (29%) on average, nearly all by binding too strongly, which missed our marks; RPA erred by 0.06 eV (8%) on average, which met our marks; r²SCAN+rVV10 erred by 0.14 eV (18%) in the same cases. rSE can overshoot in bonds to a metal with an empty d shell. In 76 adsorptions on covalent faces, mostly weak ones (with a median of 0.4 eV), correcting a cluster to CCSD(T) moved RPA+rSE by 0.03 eV (6%) on average, and the RPA alone lay 0.09 eV (17%) from the result. In tests of convergence alone, a finer mesh or a higher response cutoff moved the RPA by 0.01 eV (1%) on average.", "the functionals": "Against 25 measured energies of small molecules on bare MgO, TiO₂ and ZnO, r²SCAN+rVV10 passed our check. It missed them by 0.12 eV on average (20% of their mean), always binding too strongly, and changes between like cases by 0.08 eV (23%). The other methods' errors in the energies were 9% in rev-vdW-DF2, 17% in RPBE-D3, 24% in HSE06-D3 and 19% in ωB97M-V. None of those adsorbates had F or Mo, so this case counts as unchecked. In 76 adsorptions of molecules on silicon and, less often, its oxide and nitride, mostly weak ones, the mean differences from our values corrected to CCSD(T) were 8% (0.05 eV) for r²SCAN+rVV10, 10% for rev-vdW-DF2, 12% for ωB97M-V, 15% for RPBE-D3 and 17% for HSE06-D3. In 70 random cases, two searches that were at least as thorough as this one differed by over 0.05 eV in five (by up to 1.2 eV, or about 50%), and in a sixth only one of them found a minimum with the molecule whole. So a lower structure is missed in a few per cent or more. In 25 cases, 1.3 to 2 times the area moved the energy by 0.02 eV on average (1%), and 0.19 at most. In 27 cases on nine crystalline faces, a slab half as thick again moved it by 0.01 eV on average (1%) and 0.08 at most, but on rutile TiO₂(110) the thickness moved it by up to 0.3 eV (12%)."}, "notes": ["The energies here count from a higher, metastable form.", "In r²SCAN+rVV10 the search also met a lower product of a reaction, so the whole adsorbate is at best metastable."], "doubts": ["Some of these results are doubtful; see the notes after them."], "adsorption_energy_eV": {"RPA+rSE": -2.79, "RPA": -2.89, "r²SCAN+rVV10": -3.1, "rev-vdW-DF2": -2.37, "RPBE-D3": -1.82, "HSE06-D3": -2.93, "ωB97M-V": -3.19}, "agreement": "All the methods agree on the sign.", "parts_of_RPA+rSE_eV": {"without_correlation": -1.8, "RPA_correlation": -1.09, "single_excitations": 0.1}, "structure": {"about": "In Å, from the slab's nearest atom, with z along the outward normal.", "cell_ang": [[10.179, 0.0, 0.0], [0.0, 10.368, 0.0], [0.0, 0.0, 31.0]], "adsorbate": ["Mo -0.02 -0.19 1.78", "F 0.67 -1.21 3.14", "F -1.39 1.23 1.36", "F -1.58 -0.96 2.28", "F 0.26 -2.17 0.85", "F 0.60 1.27 2.65", "F 1.93 -0.38 1.27"], "nearest_atoms_of_the_slab": ["O 0.00 0.00 0.00", "Hf 1.78 -1.47 -0.62", "Hf -1.38 1.62 -0.85", "Hf -1.33 -3.33 -0.69", "O -2.39 3.08 0.01", "O 0.31 -2.42 -1.74", "O 3.38 -2.33 0.15", "O -2.71 -2.10 0.06", "O -0.25 -4.80 0.25", "O 2.27 0.30 -1.38", "O 4.79 0.46 0.29", "O -2.91 0.41 -1.31", "Hf 3.62 1.71 -0.77", "O 2.43 3.03 0.07", "O 0.16 2.77 -1.68", "Hf -4.22 -0.89 -0.59", "O -0.31 0.33 -2.43"]}, "notes_on_the_results": {"doubts": ["It counts as whole, but has 1 Mo–F bond stretched by over 18%, and so has gone part of the way to a reaction."]}, "run_times": ["the RPA on PBEsol's orbitals, in the DFT code (103 atoms): 55 s on one H100.", "the RPA on PBEsol's orbitals, in the DFT code (96 atoms): 47 s on one H200.", "the RPA on PBEsol's orbitals, for the free adsorbate, in the DFT code (7 atoms): 25 s on one H100."]}